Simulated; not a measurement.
{"formula": "RbSn2Br5", "space_group": "I4/mcm", "property": "relaxed structure and formation energy", "method": {"name": "r²SCAN+rVV10", "program": "dft", "known_error": "On compounds with a large volume per atom in our tests, it missed measured formation enthalpies by 0.06 eV per atom and volumes by 1.7% on average. Its competing phases and elements may have used any of our builds. Put on one zero, their energies agreed within 0.13 meV per atom in nine of ten, but about one magnetic run in fifty ended in another state."}, "notes": ["The values with spin–orbit coupling rest on a further run, with no atom moved. All the others leave it out.", "The hull is built from a list of measured and predicted phases of these elements, in the same method. Most of those were relaxed by a learned potential and then loosely by DFT, which in a few left the potential's cell as it was.", "A label such as Br1 counts that element's sites, in the structure's order.", "The formation energy is relative to bcc Rb, grey Sn and solid Br₂.", "Our list of phases has no other structure of this formula, so none was compared.", "The gap of a halide in r²SCAN+rVV10 is typically 25 to 35% too narrow, by our tests."], "caution": "Some of these results are doubtful; see the notes after them.", "values": {"formation_energy_eV_per_atom": -1.161, "energy_above_hull_meV_per_atom": 0, "cohesive_energy_eV_per_atom": 3.06, "band_gap_eV": 2.54, "gap_is_direct": false, "least_direct_gap_eV": 2.77, "density_g_per_cm3": 4.71, "volume_Å3_per_atom": 31.86, "magnetic_order": "none", "formation_energy_with_spin_orbit_eV_per_atom": -1.152, "band_gap_with_spin_orbit_eV": 2.48, "least_direct_gap_with_spin_orbit_eV": 2.68, "dimensions_of_bonding": 3, "is_polar": false, "nearest_neighbours_Å": {"Sn–Br": 2.76, "Rb–Br": 3.55}, "neighbours": {"Rb": "10 Br (8 at 3.55 and 2 at 3.65 Å)", "Sn": "8 Br (2 at 2.76, 2 at 3.07 and 4 at 3.46 Å)", "Br1": "4 Sn at 3.07 Å and 2 Rb at 3.65 Å", "Br2": "3 Sn (1 at 2.76 and 2 at 3.46 Å) and 2 Rb at 3.55 Å"}, "lowest_mixture_of_other_formulas": [{"formula": "RbSnBr3", "space_group": "Pnma", "share_of_atoms": 0.625, "formation_energy_eV_per_atom": -1.331, "structure_is_from": "the Materials Project"}, {"formula": "SnBr2", "space_group": "Pnma", "share_of_atoms": 0.375, "formation_energy_eV_per_atom": -0.832, "structure_is_from": "the Materials Project"}], "energy_above_that_mixture_meV_per_atom": -17}, "measured": ["Measured: band gap 3.08 eV (powder, diffuse reflectance).", "Measured: optical gap 3.2 eV (powder, optical spectroscopy)."], "structure": {"cell": {"a": 8.355, "c": 14.604}, "sites": [["Rb", "4a", 0, 0, 0.25], ["Sn", "8h", 0.1777, 0.6777, 0], ["Br", "4c", 0, 0, 0], ["Br", "16l", 0.1605, 0.6605, 0.364]], "relaxed_in": "r²SCAN+rVV10", "before_relaxation": {"source": "a calculated one from the Materials Project", "space_group": "I4/mcm", "cell": {"a": 8.472, "c": 15.096}, "sites": [["Rb", "4a", 0, 0, 0.25], ["Sn", "8h", 0.1815, 0.6815, 0], ["Br", "4c", 0, 0, 0], ["Br", "16l", 0.1631, 0.6631, 0.3672]]}}, "notes_on_the_results": {"notes": ["A learned potential took the relaxation's first steps, and DFT finished it. Its relaxation looked for no distortion of lower symmetry, except any that an order of spins or orbitals brings. A separate calculation of its harmonic phonons, in the same method, gave an imaginary mode. That may mean that the crystal would distort at 0 K. These values are for the structure as given.", "Through its 8 Br, Sn shares faces with 5 Sn, and corners with 2 Sn. That count leaves out Rb.", "The relaxed crystal is itself among the listed phases, one from the Materials Project, and the Materials Project or the COD lists a sample in its space group.", "No moments survive from a start with parallel spins.", "The band gap is indirect, from a point near k = (0.3, 0.3, 1) to the zone-boundary point k = (0, 0, 1). The least direct gap lies at a point near k = (0.04, 0.03, 0.98). Here k is in the reciprocal axes of the conventional cell."]}, "run_times": {"relaxation_and_ground_state": ["r²SCAN+rVV10 single point, 3 runs (16 atoms): from 12 s (16 k-points) to 18 s (75 k-points) on 4 vCPUs (AMD EPYC), summing to 48 s.", "r²SCAN+rVV10 relaxation (16 atoms, 16 k-points, 7 steps): 22 s on 4 vCPUs (AMD EPYC).", "r²SCAN+rVV10 single point with band energies, 2 runs (16 atoms, 16 k-points): 9 s (bands at 26 k-points) and 15 s (bands at 38 k-points) on 16 vCPUs (AMD EPYC).", "r²SCAN+rVV10 single point with band energies, 3 runs (16 atoms, 16 k-points, bands at 15 k-points): 9 to 14 s each on 4 vCPUs (AMD EPYC), summing to 34 s.", "r²SCAN+rVV10+SOC single point with band energies (16 atoms, 16 k-points, bands at 11 k-points): 12 s on 16 vCPUs (AMD EPYC).", "Together these used 17 vCPU-minutes."]}}